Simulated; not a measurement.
{"formula": "SrCuS2", "space_group": "P4/nmm", "property": "band gap", "method": {"name": "HSE06, without phonons or spin–orbit coupling", "program": "dft", "known_error": "In our tests HSE06 closed several narrow gaps, of up to 0.3 eV, and an optical one of 0.75 eV. A zero can also be false where the real crystal has a lower symmetry."}, "notes": ["The calculation keeps the crystal's symmetry, so it could miss a gap that needs orbitals or charges to order, or atoms to pair."], "values": {"band_gap_eV": 0.0}, "structure": {"origin_choice": 2, "cell": {"a": 4.329, "c": 9.03}, "sites": [["Sr", "2c", 0.25, 0.25, 0.3179], ["Cu", "2c", 0.25, 0.25, 0.9026], ["S", "2a", 0.75, 0.25, 0], ["S", "2c", 0.25, 0.25, 0.6452]], "relaxed_in": "r²SCAN", "starting_structure": "a guess, made by putting other elements into another crystal's structure, and relaxing or resizing it with learned potentials"}, "ground_state": {"method": "r²SCAN", "program": "dft", "energy_above_hull_meV_per_atom": 77, "band_gap_eV": 0.0, "magnetic_order": "none"}, "run_times": {"this_property": ["HSE06 single point with band energies (8 atoms, 147 k-points, bands at 9 k-points): 16 s on 16 vCPUs (AMD EPYC).", "HSE06 single point (8 atoms, 147 k-points): 9 s on 16 vCPUs (AMD EPYC).", "Together these used 6.7 vCPU-minutes."]}}